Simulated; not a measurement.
{"formula": "CoTe6O13", "space_group": "P-1", "property": "electric field gradients and quadrupole couplings", "method": {"name": "r²SCAN+U (U = 2.3 eV on Co)", "program": "dft", "known_error": "In our tests on 74 crystals, none a known magnet or with a U, 83 quadrupole couplings lay typically 10% from the measured ones, but small ones can be far off, and in four salts with nearly degenerate d orbitals Fe's Mössbauer splittings were mostly 1.6 to 3 times too large."}, "notes": ["The gradients are for atoms at rest. Vzz is the tensor's principal value of largest size. A coupling is the size of eQVzz/h, for the isotope's tabulated quadrupole moment Q (Stone, IAEA, INDC(NDS)-0833, 2021). A site's number counts its element's sites in the structure's order.", "Spin–orbit coupling is left out, which can move the gradients at and beside Te. In our tests it moved some heavy elements' by next to nothing, and Bi's in Bi₂Se₃ by over half.", "The gradients are those of the magnetic state, whose order, uneven filling of the orbitals or slight distortion can give a site a gradient or an asymmetry that the structure's symmetry forbids. Where it makes a site's atoms differ, the largest is given. An NQR line leaves out the hyperfine field of that order, which would split it.", "The remaining notes are on the crystal's structure and ground state.", "The crystal's structure is within 0.1 Å of space group R-3.", "In our tests on oxides, the gap in r²SCAN with a U missed measured ones by 0.5 eV on average, and was about as often too wide as too narrow.", "r²SCAN+U can choose the wrong magnetic order, or give one to a crystal that really has none.", "With a U, an order of the d orbitals can distort a crystal far more than it really does."], "caution": "Some of these results are doubtful; see the notes after them.", "values": {"sites": {"Co": {"Vzz_1e21_V_per_m2": 8.28, "asymmetry": 0.54, "Vzz_axis": "at 47° to its shortest bond (to O)", "isotope": "59Co", "quadrupole_coupling_size_MHz": 84.1, "highest_NQR_line_MHz": 17.5}, "Te1": {"Vzz_1e21_V_per_m2": -56.3, "asymmetry": 0.3}, "Te2": {"Vzz_1e21_V_per_m2": -56.1, "asymmetry": 0.28}, "Te3": {"Vzz_1e21_V_per_m2": -50.4, "asymmetry": 0.56}, "Te4": {"Vzz_1e21_V_per_m2": -56.3, "asymmetry": 0.28}, "Te5": {"Vzz_1e21_V_per_m2": -50.5, "asymmetry": 0.53}, "Te6": {"Vzz_1e21_V_per_m2": -50.6, "asymmetry": 0.54}, "O1": {"Vzz_1e21_V_per_m2": 11.7, "asymmetry": 0.26, "isotope": "17O", "quadrupole_coupling_size_MHz": 7.27, "highest_NQR_line_MHz": 2.15}, "O2": {"Vzz_1e21_V_per_m2": 9.3, "asymmetry": 0.81, "isotope": "17O", "quadrupole_coupling_size_MHz": 5.76, "highest_NQR_line_MHz": 1.57}, "O3": {"Vzz_1e21_V_per_m2": 12.3, "asymmetry": 0.45, "isotope": "17O", "quadrupole_coupling_size_MHz": 7.64, "highest_NQR_line_MHz": 2.21}, "O4": {"Vzz_1e21_V_per_m2": 12.3, "asymmetry": 0.46, "isotope": "17O", "quadrupole_coupling_size_MHz": 7.62, "highest_NQR_line_MHz": 2.2}, "O5": {"Vzz_1e21_V_per_m2": 11.8, "asymmetry": 0.24, "isotope": "17O", "quadrupole_coupling_size_MHz": 7.3, "highest_NQR_line_MHz": 2.16}, "O6": {"Vzz_1e21_V_per_m2": 12.0, "asymmetry": 0.36, "isotope": "17O", "quadrupole_coupling_size_MHz": 7.43, "highest_NQR_line_MHz": 2.17}, "O7": {"Vzz_1e21_V_per_m2": 12.4, "asymmetry": 0.46, "isotope": "17O", "quadrupole_coupling_size_MHz": 7.65, "highest_NQR_line_MHz": 2.21}, "O8": {"Vzz_1e21_V_per_m2": 12.0, "asymmetry": 0.37, "isotope": "17O", "quadrupole_coupling_size_MHz": 7.43, "highest_NQR_line_MHz": 2.17}, "O9": {"Vzz_1e21_V_per_m2": 11.9, "asymmetry": 0.3, "isotope": "17O", "quadrupole_coupling_size_MHz": 7.34, "highest_NQR_line_MHz": 2.16}, "O10": {"Vzz_1e21_V_per_m2": 9.13, "asymmetry": 0.87, "isotope": "17O", "quadrupole_coupling_size_MHz": 5.65, "highest_NQR_line_MHz": 1.53}, "O11": {"Vzz_1e21_V_per_m2": -11.0, "asymmetry": 0.05, "isotope": "17O", "quadrupole_coupling_size_MHz": 6.79, "highest_NQR_line_MHz": 2.04}, "O12": {"Vzz_1e21_V_per_m2": 9.15, "asymmetry": 0.81, "isotope": "17O", "quadrupole_coupling_size_MHz": 5.67, "highest_NQR_line_MHz": 1.55}, "O13": {"Vzz_1e21_V_per_m2": 12.0, "asymmetry": 0.35, "isotope": "17O", "quadrupole_coupling_size_MHz": 7.45, "highest_NQR_line_MHz": 2.18}}}, "structure": {"cell": {"a": 8.655, "b": 8.704, "c": 8.712, "alpha": 71.67, "beta": 71.95, "gamma": 71.95}, "sites": [["Co", "2i", 0.2429, 0.2452, 0.2425], ["Te", "2i", 0.03, 0.9204, 0.3236], ["Te", "2i", 0.0779, 0.6768, 0.9721], ["Te", "2i", 0.1683, 0.4857, 0.5584], ["Te", "2i", 0.3252, 0.0276, 0.9213], ["Te", "2i", 0.4383, 0.836, 0.5118], ["Te", "2i", 0.4873, 0.5578, 0.1672], ["O", "2i", 0.0468, 0.3805, 0.1331], ["O", "2i", 0.1031, 0.422, 0.3972], ["O", "2i", 0.1117, 0.8754, 0.8018], ["O", "2i", 0.1257, 0.1981, 0.8873], ["O", "2i", 0.1372, 0.0432, 0.3803], ["O", "2i", 0.1975, 0.6992, 0.4466], ["O", "2i", 0.1985, 0.8859, 0.1252], ["O", "2i", 0.2988, 0.5544, 0.804], ["O", "2i", 0.3821, 0.1329, 0.0449], ["O", "2i", 0.3973, 0.1033, 0.4216], ["O", "2i", 0.4134, 0.4118, 0.4122], ["O", "2i", 0.4209, 0.3969, 0.1033], ["O", "2i", 0.448, 0.195, 0.6997]], "relaxed_in": "r²SCAN+U (U = 2.3 eV on Co)", "starting_structure": "a measured one from the Crystallography Open Database"}, "ground_state": {"method": "r²SCAN+U", "program": "dft", "energy_above_hull_meV_per_atom": 6, "magnetic_order": "antiferromagnetic"}, "notes_on_the_results": {"notes": ["By Löwdin's projections, Co's d orbitals hold 7.20 electrons, and dxy + dx²−y² − (dxz + dyz)/2 − dz² is +0.32, with z along the axis of Vzz. These counts move charge from anions to cations, so they compare only between sites with like neighbours, and to about 0.03 electron. A positive imbalance makes Vzz more positive, but uneven p orbitals, which aren't counted, often outweigh it.", "Where the asymmetry is near 1, Vzz's sign and axis say little.", "The remaining notes are on the crystal's structure and ground state.", "The crystal's relaxation began in space group R-3 with 40 atoms in the primitive cell, and didn't keep that symmetry.", "The electrons with a U may settle in several states, and this is the lowest that a search found in this cell."]}, "run_times": {"this_property": ["r²SCAN+U single point with electric field gradients (40 atoms, 80 k-points, spin-polarised): 3.5 min on 16 vCPUs (AMD EPYC).", "r²SCAN+U single point (40 atoms, 80 k-points, spin-polarised): 4.2 min on 16 vCPUs (AMD EPYC).", "Together these used 2.1 vCPU-hours."]}}